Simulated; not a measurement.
{"material": "Cu(001) on SnO₂(100) (rutile structure)", "family": "metal films on oxides and halides", "design": {"metal": "Cu(001)", "substrate": "SnO2(100)"}, "interface": "Cu(001) on SnO₂(100) (rutile structure)", "metal_structure": "fcc", "model": "A clean film on a clean face, at 0 K. It is strained to a common cell with at least six of its atoms to a layer, and never to a smaller one or a multiple of that, even where the two lattices match, so it usually meets the face at many different sites. The work of adhesion is the work to part them, or twice the metal's surface energy if that is less. The contact angle follows from it by the Young–Dupré equation.", "method": "r²SCAN+rVV10 with PAW at 450 eV, in the DFT code. The learned potential PET-MAD searched for the face's reconstruction and the film's placing, and DFT relaxed the lowest that it found, with the ceramic's lower half held and the film's outer layers rigid. There is no dipole correction. Each material's crystal and surface energy, and an insulator's band edges, were calculated once beforehand, and aren't among this design's timed runs.", "check_against_measurements": {"summary": "The work of adhesion was compared with published wetting, mostly read at second hand (Harding 1970, Ogino 1973, Li 1992, Gladkikh 2015, and others). Nearly all is of liquid drops, whose works were divided by 0.78, the median ratio of the liquids' measured tensions to the calculated surface energies. On 46 pairs, changes were 0.73 J/m² off, against 0.84 for predicting none, but changes of substrate alone were no better than predicting none, and Fe, Co and Ni on silica came out about 1 J/m² too low. So the least change is supported only for a change of metal. A single contact angle, fitted to all pairs, does better, at 0.60. Pairs that reacted in the laboratory were left out, though some are allowed here, such as Ti on MgO. The angle was not scored, and the height and the barrier are unchecked. Three pairs that were found later, on Y₂O₃ and BaTiO₃, were missed by 0.4 to 0.6 J/m², and leave those figures nearly as they are. Only 16 of the listed crystals were compared, so the rest are unchecked, as are films of Sb, Bi and compounds.", "properties": {"work of adhesion": {"bar": "missed, with an error in a change of 0.73 J/m² where at most 0.45 was allowed, and 73% of signs right where 80% were needed", "least_change_taken_as_resolved": "0.8 J/m²"}}, "failed": {"a work of adhesion's change between two substrates": "an error in a change of 0.68 J/m², against a bar of 0.45 and 0.60 for predicting no change"}}, "warnings": ["A barrier below about 1 eV may be no barrier at all, since r²SCAN's Fermi level stops near its own conduction edge, which lies up to 0.8 eV below HSE06's."], "caution": "Some of these results are doubtful; see the notes after them.", "work_of_adhesion_J_per_m2": 1.39, "work_to_part_J_per_m2": 1.39, "work_to_part_before_sides_relax_J_per_m2": 2.43, "work_to_part_by_PET_MAD_J_per_m2": 1.08, "given_back_as_sides_relax_J_per_m2": {"film": 0.08, "ceramic": 0.95}, "contact_angle_degrees": 108, "metal_surface_energy_J_per_m2": 2.02, "ceramic_surface_energy_mean_of_both_faces_J_per_m2": 1.69, "first_layer_above_highest_ceramic_atom_angstrom": 1.21, "first_layer_to_nearest_ceramic_atom": {"Cu–O": {"least_angstrom": 1.94, "mean_angstrom": 2.2, "film_atoms": 12, "film_atoms_near_the_least": 9, "near_means_within_angstrom": 0.35}, "Cu–Sn": {"least_angstrom": 2.67, "mean_angstrom": 3.15, "film_atoms": 12, "film_atoms_near_the_least": 3, "near_means_within_angstrom": 0.35}}, "in_the_top_angstrom_of_a_cell_of_the_bare_face": "1 O", "area_angstrom2": 75.9, "film_principal_strains": [0.0039, -0.0066], "angle_as_laid_between_film_shortest_in_plane_bond_and_face_shortest_repeat_degrees": 18.3, "k_mesh": [4, 3, 1], "electron_barrier_with_HSE06_edges_eV": -0.61, "ceramic_HSE06_gap_on_its_mesh_eV": 2.92, "barrier_range_over_the_middle_atoms_eV": 0.54, "barrier_definition": "The bulk's HSE06 conduction edge, lined up on the electrostatic potential at the slab's middle atoms, less the slab's r²SCAN+rVV10 Fermi level. The range is the span of those atoms' line-ups. That span is between single sites of a thin, relaxed slab, and isn't the mean's error. In 173 test designs the innermost atoms alone moved the mean by at most about 0.25 eV.", "bulk_HSE06_and_r2SCAN_edges_seconds_on_16_CPUs": 33, "structure_relaxed_by_PET_MAD": {"cell_angstrom": [[-4.746, -6.395, 0.0], [9.492, -3.197, 0.0], [0.0, 0.0, 27.476]], "elements": ["O", "O", "O", "O", "O", "Sn", "Sn", "Sn", "Sn", "Sn", "O", "O", "O", "O", "O", "O", "O", "O", "O", "O", "Sn", "Sn", "Sn", "Sn", "Sn", "O", "O", "O", "O", "O", "O", "O", "O", "O", "O", "Sn", "Sn", "Sn", "Sn", "Sn", "O", "O", "O", "O", "O", "O", "O", "O", "O", "O", "Sn", "Sn", "Sn", "Sn", "Sn", "O", "O", "O", "O", "O", "Cu", "Cu", "Cu", "Cu", "Cu", "Cu", "Cu", "Cu", "Cu", "Cu", "Cu", "Cu", "Cu", "Cu", "Cu", "Cu", "Cu", "Cu", "Cu", "Cu", "Cu", "Cu", "Cu", "Cu", "Cu", "Cu", "Cu", "Cu", "Cu", "Cu", "Cu", "Cu", "Cu", "Cu", "Cu", "Cu", "Cu", "Cu", "Cu", "Cu", "Cu", "Cu", "Cu", "Cu", "Cu", "Cu", "Cu", "Cu"], "positions_angstrom": [[0.672, -4.796, 5.5], [5.417, -7.993, 5.5], [0.672, -1.598, 5.5], [5.417, -4.796, 5.5], [0.672, -7.993, 5.5], [4.809, -6.394, 6.531], [0.063, -6.394, 6.531], [4.809, -3.197, 6.531], [0.063, -3.197, 6.531], [-4.683, -6.394, 6.531], [3.701, -4.796, 7.392], [-1.045, -4.796, 7.392], [3.701, -1.598, 7.392], [-1.045, -1.598, 7.392], [3.701, -7.993, 7.392], [1.403, -6.395, 8.046], [-3.343, -6.395, 8.046], [1.403, -3.197, 8.046], [6.149, -6.395, 8.046], [6.149, -3.197, 8.046], [2.372, -4.796, 8.936], [-2.374, -4.796, 8.936], [2.372, -1.599, 8.936], [7.118, -4.796, 8.936], [2.372, -7.994, 8.936], [3.295, -6.395, 9.857], [-1.451, -6.395, 9.857], [3.295, -3.197, 9.857], [-1.451, -3.197, 9.857], [8.041, -3.197, 9.857], [0.956, -4.761, 10.48], [5.702, -8.031, 10.475], [0.955, -1.613, 10.502], [5.731, -4.808, 10.472], [0.984, -7.976, 10.475], [4.788, -6.415, 11.309], [-0.008, -6.376, 11.264], [4.775, -3.198, 11.293], [-0.081, -3.186, 11.34], [9.43, -3.229, 11.326], [3.834, -4.804, 12.222], [-0.99, -4.84, 12.231], [3.806, -1.588, 12.218], [-0.999, -1.601, 12.338], [3.804, -7.978, 12.277], [1.275, -6.311, 12.917], [-3.451, -6.434, 12.893], [1.254, -3.235, 12.935], [6.112, -6.483, 12.958], [6.126, -3.143, 12.867], [2.436, -4.757, 13.651], [-2.359, -4.902, 13.705], [2.356, -1.659, 13.591], [7.025, -4.79, 13.935], [2.328, -7.879, 13.623], [3.12, -6.258, 14.799], [-1.902, -6.637, 14.916], [3.187, -3.18, 14.666], [-1.373, -3.914, 15.105], [7.28, -2.527, 15.258], [-4.108, -8.804, 16.682], [-3.274, -6.476, 16.566], [-7.404, -10.418, 16.614], [-1.739, -9.639, 16.62], [-0.849, -7.18, 16.568], [-4.909, -11.133, 16.487], [0.638, -10.514, 16.623], [1.409, -8.107, 16.663], [-2.64, -12.07, 16.563], [-6.495, -8.073, 16.57], [3.922, -8.891, 16.604], [-0.247, -12.838, 16.486], [-5.72, -9.636, 18.404], [-4.886, -7.243, 18.374], [-4.119, -4.852, 18.352], [-3.342, -10.472, 18.351], [-2.498, -8.046, 18.391], [-1.733, -5.633, 18.393], [-0.979, -11.254, 18.364], [-0.16, -8.848, 18.37], [0.622, -6.442, 18.352], [1.374, -12.066, 18.369], [2.225, -9.688, 18.42], [3.008, -7.254, 18.4], [-4.119, -8.854, 20.196], [-3.328, -6.456, 20.196], [-7.283, -10.453, 20.196], [-1.746, -9.653, 20.196], [-0.955, -7.255, 20.196], [-4.91, -11.252, 20.196], [0.627, -10.453, 20.196], [1.418, -8.055, 20.196], [-2.537, -12.052, 20.196], [-6.492, -8.055, 20.196], [3.791, -8.854, 20.196], [-0.164, -12.851, 20.196], [-5.701, -9.653, 21.976], [-4.91, -7.255, 21.976], [-4.119, -4.857, 21.976], [-3.328, -10.453, 21.976], [-2.537, -8.055, 21.976], [-1.746, -5.657, 21.976], [-0.955, -11.252, 21.976], [-0.164, -8.854, 21.976], [0.627, -6.456, 21.976], [1.418, -12.052, 21.976], [2.209, -9.653, 21.976], [3.0, -7.255, 21.976]]}, "structure_relaxed_by_DFT": {"cell_angstrom": [[-4.746, -6.395, 0.0], [9.492, -3.197, 0.0], [0.0, 0.0, 27.476]], "elements": ["O", "O", "O", "O", "O", "Sn", "Sn", "Sn", "Sn", "Sn", "O", "O", "O", "O", "O", "O", "O", "O", "O", "O", "Sn", "Sn", "Sn", "Sn", "Sn", "O", "O", "O", "O", "O", "O", "O", "O", "O", "O", "Sn", "Sn", "Sn", "Sn", "Sn", "O", "O", "O", "O", "O", "O", "O", "O", "O", "O", "Sn", "Sn", "Sn", "Sn", "Sn", "O", "O", "O", "O", "O", "Cu", "Cu", "Cu", "Cu", "Cu", "Cu", "Cu", "Cu", "Cu", "Cu", "Cu", "Cu", "Cu", "Cu", "Cu", "Cu", "Cu", "Cu", "Cu", "Cu", "Cu", "Cu", "Cu", "Cu", "Cu", "Cu", "Cu", "Cu", "Cu", "Cu", "Cu", "Cu", "Cu", "Cu", "Cu", "Cu", "Cu", "Cu", "Cu", "Cu", "Cu", "Cu", "Cu", "Cu", "Cu", "Cu", "Cu", "Cu"], "positions_angstrom": [[0.672, -4.796, 5.5], [5.417, -7.993, 5.5], [0.672, -1.598, 5.5], [5.417, -4.796, 5.5], [0.672, -7.993, 5.5], [4.809, -6.394, 6.531], [0.063, -6.394, 6.531], [4.809, -3.197, 6.531], [0.063, -3.197, 6.531], [-4.683, -6.394, 6.531], [3.701, -4.796, 7.392], [-1.045, -4.796, 7.392], [3.701, -1.598, 7.392], [-1.045, -1.598, 7.392], [3.701, -7.993, 7.392], [1.403, -6.395, 8.046], [-3.343, -6.395, 8.046], [1.403, -3.197, 8.046], [6.149, -6.395, 8.046], [6.149, -3.197, 8.046], [2.372, -4.796, 8.936], [-2.374, -4.796, 8.936], [2.372, -1.599, 8.936], [7.118, -4.796, 8.936], [2.372, -7.994, 8.936], [3.295, -6.395, 9.857], [-1.451, -6.395, 9.857], [3.295, -3.197, 9.857], [-1.451, -3.197, 9.857], [8.041, -3.197, 9.857], [0.932, -4.774, 10.418], [5.691, -8.001, 10.432], [0.937, -1.614, 10.437], [5.692, -4.793, 10.431], [0.956, -8.0, 10.43], [4.763, -6.38, 11.328], [0.011, -6.389, 11.271], [4.726, -3.205, 11.34], [-0.044, -3.194, 11.341], [9.47, -3.222, 11.298], [3.778, -4.805, 12.255], [-0.979, -4.833, 12.192], [3.768, -1.567, 12.17], [-0.977, -1.593, 12.296], [3.831, -8.001, 12.212], [1.32, -6.334, 12.873], [-3.43, -6.421, 12.87], [1.321, -3.216, 12.883], [6.155, -6.447, 12.889], [6.177, -3.149, 12.8], [2.388, -4.755, 13.857], [-2.35, -4.876, 13.662], [2.369, -1.649, 13.629], [7.058, -4.786, 13.846], [2.377, -7.877, 13.553], [3.426, -6.4, 14.615], [-1.663, -6.535, 14.764], [3.471, -3.107, 14.512], [-1.296, -3.74, 14.921], [7.275, -2.584, 15.169], [-3.958, -8.72, 16.379], [-3.191, -6.417, 16.37], [-7.295, -10.409, 16.433], [-1.615, -9.58, 16.44], [-0.729, -7.113, 16.402], [-4.736, -11.039, 16.176], [0.757, -10.464, 16.39], [1.504, -8.026, 16.52], [-2.537, -11.998, 16.381], [-6.363, -8.057, 16.386], [4.012, -8.858, 16.413], [-0.123, -12.813, 16.249], [-5.593, -9.601, 18.172], [-4.778, -7.223, 18.16], [-4.016, -4.809, 18.152], [-3.236, -10.392, 18.138], [-2.398, -7.985, 18.176], [-1.612, -5.571, 18.168], [-0.853, -11.214, 18.144], [-0.058, -8.804, 18.181], [0.732, -6.38, 18.169], [1.484, -12.018, 18.154], [2.337, -9.645, 18.212], [3.127, -7.198, 18.184], [-4.009, -8.805, 19.968], [-3.218, -6.406, 19.968], [-7.173, -10.403, 19.968], [-1.636, -9.604, 19.968], [-0.845, -7.206, 19.968], [-4.8, -11.203, 19.968], [0.737, -10.403, 19.968], [1.528, -8.005, 19.968], [-2.427, -12.002, 19.968], [-6.382, -8.005, 19.968], [3.9, -8.805, 19.968], [-0.054, -12.801, 19.968], [-5.591, -9.604, 21.748], [-4.8, -7.206, 21.748], [-4.01, -4.808, 21.748], [-3.218, -10.403, 21.748], [-2.428, -8.005, 21.748], [-1.636, -5.607, 21.748], [-0.846, -11.203, 21.748], [-0.054, -8.805, 21.748], [0.736, -6.406, 21.748], [1.528, -12.002, 21.748], [2.318, -9.604, 21.748], [3.11, -7.206, 21.748]]}, "notes_on_the_results": {"known_limit": "The size of a negative barrier is unsure. Such a value says only that this method finds no barrier, with r²SCAN+rVV10's Fermi level above even HSE06's bulk conduction edge. Electrons can then enter the ceramic and bend its bands over 1 to 3 nm, so the value depends on the depth at which it's read, which here is the middle of a thin slab. On TiO₂ and titanates, and less so on NaTaO₃ and WO₃, a negative value may come more from the line-up than from bending, as it depends on which atoms place the edge. Which atoms place the edge correctly wasn't established.", "warnings": ["The ceramic's top, from which the height is taken, is at its highest O, and 0.42 Å above the bare face's. Of the atoms in its outer 1 Å, 2 of 5 O have risen by 0.17 to 0.42 Å, 2 of 2 Sn have risen by 0.12 to 0.14 Å and 2 of 5 O have sunk by 0.12 to 0.22 Å. The rest have kept their heights within 0.1 Å."]}, "run_times": ["search of a film's placings with PET-MAD (108 atoms): 220 s on 16 vCPUs (AMD EPYC).", "r²SCAN+rVV10 relaxation of a slab, 5 runs (48 to 108 atoms): 51 to 1,180 s each on 16 vCPUs (AMD EPYC, Intel Xeon).", "r²SCAN+rVV10 levels of a slab (108 atoms): 232 s on 16 vCPUs (Intel Xeon)."]}